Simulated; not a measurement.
{"fragment": "N", "formula": "N", "covered_by": "(MeCp)*, 3 in the cell, or 1.9 a nm²", "abbreviations": {"MeCp": "methylcyclopentadienyl, C6H7"}, "face": "Ru(0001)", "about": "Part of a network of reactions for the thermal atomic layer deposition of Ru on itself. The slab was cut from the crystal at rev-vdW-DF2's lattice (a = 2.711, c = 4.276 Å), and is 6.4 Å thick, with its lowest 50% of atoms held. In rev-vdW-DF2's tests of this slab with Cl, CO and an adatom, a finer k-mesh than the energies' moved an energy of adsorption by up to 0.01 eV (0.5%), a wider cell (where the site was the same) by 0.01 eV (0.6%), and more held layers by 0.07 eV (3.3%), where the percentages are of those energies' mean size.", "method": "Plane-wave PAW DFT in our DFT code. rev-vdW-DF2 made the structures and vibrations, from starts that learned potentials proposed, and r²SCAN+rVV10, optB88-vdW and RPBE are single points on those structures. optB88-vdW is close kin to rev-vdW-DF2, so their agreement shows little. RPBE has no dispersion, so it binds large fragments too weakly, to the slab and to each other. A star marks what is adsorbed. Energies are electronic, with no zero-point energy unless they say so. PET-MAD ran with D3 dispersion. The slab is Ru100, with its lowest 50 atoms held, in a cell of 1.59 nm² by 22.5 Å, with a dipole correction. Its k-mesh is 2×2 shifted for structures and 3×3 shifted for energies, which are extrapolated from a Gaussian smearing of 0.2 eV. Each energy had a search for lower electronic states. rev-vdW-DF2's also tested for a magnet, and the other methods have spin only where it found one. In a bond or a structure the slab's atoms are marked (s) and the layer's (l), and z is from the slab's highest atom under the layer alone. Atoms count as bonded within 1.22 times the sum of their covalent radii plus 0.1 Å, and hollows of different stacking aren't told apart. Wavenumbers are with the slab held still, so by the reduced mass the stretch of a bond to one of its atoms is too low, by up to about half where that atom is much the lighter. The layer is held still too, so the stretch of a heavy atom's bond to one of its light atoms can be several times too low. The layer's copies are spectators, and whatever the equation names is added to them. Every structure has that same count, which stay whole on the slab but are arranged anew, and its energy is taken against the layer alone, as its own search arranged it, which needn't be the lowest way. What is added can squeeze the spectators into the rest of a small cell, which can cost more than on a wide face at this coverage. Only a metal atom that is added, bare or in a complex, may bond to spectators, and not if one of its ligands is their like. Any other bond to one counts as another species, and so as another step. Whether such a layer would form, or last at a process's temperature, isn't tested here.", "the_layer_alone_in_rev-vdW-DF2": {"copies_by_their_bonds": {"C to 1 Ru (×5)": 2, "C to 1 Ru (×4); C to 2 Ru": 1}}, "known_errors": ["Against 9 binding energies of H, O and small molecules on Ru, Rh and Ir, derived from measurements, the mean absolute error was 0.33 eV (29% of the mean size) in rev-vdW-DF2, 0.49 (43%) in r²SCAN+rVV10, 0.33 (29%) in optB88-vdW and 0.29 (25%) in RPBE. In rev-vdW-DF2, all of them were too strong. RPBE's error is mostly that of NH₃ and two alkanes, which it binds too weakly or not at all. In rev-vdW-DF2, 7 differences between them of over 0.2 eV (0.61 on average) were 25% off, and 100% had the right sign. So rev-vdW-DF2 missed our pass mark (0.2 eV and 25%, with differences under 50% off and 85% right in sign). Trends between faces are barely tested. No measured case had a halogen, a precursor or a large ligand, or was on Mo or a compound.", "That check is of clean faces. Among spectators only two values were checked, water's binding among O on Ru and CO's barrier to burning among O on Rh (with 0.44 of a layer, against the measured 0.5), and the mean absolute error was 0.18 eV (20% of the mean size) in rev-vdW-DF2, 0.33 (37%) in r²SCAN+rVV10, 0.18 (21%) in optB88-vdW and 0.27 (30%) in RPBE. These are too few for a pass.", "A lower arrangement may exist. A fragment that is no step's reactant has seldom had such a start.", "Of 161 random states and tops on covered faces, a search twice as long from another seed found one lower by over 0.1 eV for 29 (18%), by 1.12 eV at most, and only a higher one for 25. It found one for 1 of the 2 that had none.", "In 14 random cases with no spin in the narrower cells, VASP's r²SCAN+rVV10 gave the saddles' heights over their two ends within 0.008 eV of this program's on average (1.0% of their mean size), and 0.04 eV at worst."], "search": "The learned potential PET-MAD relaxed 73 starts, and then 32 changes to the lowest. Some were set aside, as a spectator broke up (7 starts); it bonded to a spectator (3 starts). Another learned potential relaxed the lowest again. DFT relaxed 4 of the proposed structures.", "reaction": "NH3(g) → N* + 1.5 H2(g)", "its_energy_eV": {"covered": {"rev-vdW-DF2": -0.38, "r²SCAN+rVV10": -0.38, "optB88-vdW": -0.4, "RPBE": 0.05, "range": "0.45 eV, 149% of their mean size (0.02 eV without RPBE)", "signs": "differ, but only by RPBE's"}, "clean": {"rev-vdW-DF2": -0.37, "r²SCAN+rVV10": -0.38, "optB88-vdW": -0.38, "RPBE": 0.05}}, "rise_from_the_clean_face_eV": {"rev-vdW-DF2": -0.01, "r²SCAN+rVV10": 0.0, "optB88-vdW": -0.02, "RPBE": -0.01, "range": "0.02 eV, of values near zero (0.02 eV without RPBE)", "signs": "too near zero to tell"}, "in_rev-vdW-DF2": {"bonded": "N to 3 Ru", "bonded_on_the_clean_face": "N to 3 Ru", "bonds_to_the_slab_Å": {"N1–Ru(s)": [1.91, 1.93, 1.93]}, "bader_charge_e": -0.9, "work_function_eV": {"the_layer_alone": 3.84, "with_it": 3.87}, "wavenumbers_cm-1": "473 481 539", "to_the_nearest_spectators_Å": ["N1–H(l) 3.53", "N1–H(l) 3.97", "N1–H(l) 4.81"], "structure_Å": "N1 0.00 0.00 0.94; Ru(s) -1.45 -0.81 -0.04; Ru(s) 1.40 -0.82 -0.06; Ru(s) -0.03 1.65 -0.05; H(l) 3.14 0.41 2.48; H(l) 2.14 -2.97 2.49; H(l) -2.28 -3.88 2.65"}, "notes": ["Some of the clean face's values are from a cell of another width."], "run_times": ["a search for a fragment's layers with the learned potential PET-MAD (217 atoms): 6,153 s on 16 vCPUs (AMD EPYC).", "anneals by molecular dynamics, and relaxations with a learned potential, and not DFT (139 atoms): 61 s on one shared H100.", "relaxations with a learned potential, and not DFT, 2 runs (139 to 140 atoms): 2 s each on one shared H100.", "rev-vdW-DF2 relaxation of a slab in our DFT code, 8 runs (139 to 140 atoms): 289 to 1,430 s each on 16 vCPUs (AMD EPYC, Intel Xeon).", "rev-vdW-DF2 single point on a slab in our DFT code, with a search for lower electronic states, 4 runs (139 to 140 atoms): 71 to 1,580 s each on 16 vCPUs (AMD EPYC, Intel Xeon).", "a search for a fragment's poses with the learned potential PET-MAD (101 atoms): 87 s on 16 vCPUs (Intel Xeon).", "a search for a fragment's poses among spectators with the learned potential PET-MAD (140 atoms): 480 s on 16 vCPUs (Intel Xeon).", "r²SCAN+rVV10 single point on a slab in our DFT code, with a search for lower electronic states, 2 runs (139 to 140 atoms): 357 to 377 s each on 16 vCPUs (AMD EPYC).", "optB88-vdW single point on a slab in our DFT code, with a search for lower electronic states, 2 runs (139 to 140 atoms): 137 to 217 s each on 16 vCPUs (Intel Xeon).", "RPBE single point on a slab in our DFT code, with a search for lower electronic states, 2 runs (139 to 140 atoms): 64 to 80 s each on 16 vCPUs (AMD EPYC).", "rev-vdW-DF2 force constants of an adsorbate by finite differences in our DFT code (140 atoms): 190 s on 16 vCPUs (AMD EPYC)."]}